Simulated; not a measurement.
{"formula": "SrPdZnSi2", "space_group": "I-4m2", "property": "orbital make-up of the electronic states", "method": {"name": "r²SCAN, with Löwdin's projections of the states", "program": "our DFT code", "known_error": "In our tests on 61 crystals, our DFT code and VASP agreed within 0.05 eV on a centre and 1 point on a share nine times in ten, but another choice of orbitals often changes a share by 10 to 60% of itself, and typically moves a centre by 0.1 eV, or by 0.3 for an early metal's d and 0.7 for a metal's p."}, "notes": ["Our DFT code projects the states on free atoms' orbitals, made orthogonal by Löwdin's method, and our own script averages over energy, so counts and shares are approximate.", "A shell's centre is the mean energy of the middle 80% of its filled states, over all its element's atoms, and its marks are the means around their 10% and 90% points. Its count includes its share of the bonds, so a formally empty shell has one too.", "In our tests against measurement (in arXiv:1505.05245 and arXiv:2007.11150), r²SCAN put the d states of Zn and Cd 1.6 to 3.2 eV too high.", "Energies are from the Fermi level, and states are counted down to −12 eV, or −17 for Zn 3d and Si 3p. A shell may have gaps between its marks, so its centre is a mean and needn't be a level. Weight in a distant band can pull a mark far out, and the centre too.", "Densities of states are of both spins, and are converged to about 5%, except beside narrow peaks and in dips. Those at the Fermi level are averaged over about 0.1 eV, so beside a steep edge they take in its tail.", "The rest of the states lies in shells that aren't named, such as most elements' outer s, or in no orbital, as between the atoms. Most metals' empty p shells aren't projected on, so their neighbours' counts and shares take in part of that weight.", "The empty d shell of Sr is projected on for the shares, and not for the counts.", "The d shell of Sr is wide enough to take in part of the neighbours' states, so its weight at the Fermi level can be too high."], "structure": {"cell": {"a": 4.242, "c": 10.266}, "sites": [["Sr", "2a", 0, 0, 0], ["Pd", "2c", 0, 0.5, 0.25], ["Zn", "2d", 0, 0.5, 0.75], ["Si", "4e", 0, 0, 0.3819]], "relaxed_in": "r²SCAN", "starting_structure": "a calculated one from the Open Quantum Materials Database"}, "values": {"filled_shells": {"Pd 4d": {"electrons_per_atom": 9.4, "centre_eV": -3.48, "lower_mark_eV": -4.9, "upper_mark_eV": -1.6}, "Zn 3d": {"electrons_per_atom": 9.9, "centre_eV": -7.6, "lower_mark_eV": -8.0, "upper_mark_eV": -7.2}, "Si 3p": {"electrons_per_atom": 3.5, "centre_eV": -2.96, "lower_mark_eV": -6.5, "upper_mark_eV": -0.6}}, "states_at_the_fermi_level_per_eV_per_atom": 0.3, "mean_states_per_eV_per_atom_in_ranges_from_the_fermi_level": {"−1.5 to 0 eV": 0.47, "−0.3 to 0 eV": 0.33, "0 to 0.3 eV": 0.28, "0 to 1.5 eV": 0.22}, "shares_at_the_fermi_level_percent": {"Si 3p": 47, "Sr 4d": 19, "Pd 4d": 16, "Zn 3d": 1, "the rest": 16}, "states_at_the_fermi_level_per_eV_per_atom_of_its_element": {"Sr 4d": 0.29, "Pd 4d": 0.24, "Zn 3d": 0.015, "Si 3p": 0.36}}, "ground_state": {"method": "r²SCAN", "program": "our DFT code", "energy_above_hull_meV_per_atom": 0, "magnetic_order": "none"}, "notes_on_the_results": {"notes": ["Within 1.5 eV of the Fermi level the density of states, per eV and atom and averaged over about 0.1 eV, is highest (0.60) at −0.95 eV. It stays above half of that from −2.28 to +0.03 eV, which reaches beyond those 1.5 eV. Within 1.5 eV of the Fermi level it is lowest (0.14) at +1.45 eV."]}, "run_times": {"this_property": ["Our DFT code, r²SCAN single point with density of states, 2 runs (5 atoms, 9×9×9 k-mesh, 17×17×17 k-mesh for the density of states): 47 to 51 s each on 4 vCPUs (AMD EPYC).", "Of these, the runs added for the analysis of the shells (methods run: r²SCAN) used 3.4 vCPU-minutes.", "Of these, the runs added for the analysis of the Fermi level (methods run: r²SCAN) used 3.1 vCPU-minutes.", "A calculation may also rest on runs that weren't added for it."]}}